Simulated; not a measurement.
{"formula": "GeO2", "space_group": "P4_2/mnm", "property": "Raman spectrum", "method": {"name": "harmonic modes at Γ, from force constants, Born charges and Raman tensors by perturbation theory in r²SCAN, with Placzek's formula for a powder's areas at 532 nm and 300 K, off resonance", "program": "The DFT code, with our own scripts for the modes, their symmetries and their areas", "known_error": "In our tests on 40 insulators, half of 110 measured Raman lines were met within 1.4%, and nine in ten within 7%; the line of largest area was the one that is measured strongest in 8 of 10 crystals (whose spectra we took from memory), and no efficiency was set against a measured one."}, "notes": ["Strongest means of largest area. Widths aren't calculated, and a narrow line may stand taller.", "Only a few kinds of bond are examined in naming a mode's motion, so it may also stretch others.", "The remaining notes are on the crystal's structure and ground state.", "The gap in r²SCAN is typically 20 to 30% too narrow, by our tests."], "caution": "Some of these results are doubtful; see the notes after them.", "values": {"lines_allowed_by_symmetry": 4, "strongest_line_cm-1": 691, "strongest_line_percent_of_area": 85, "strongest_line_efficiency_1e-9_per_cm_per_sr": 55, "total_efficiency_1e-9_per_cm_per_sr": 64, "lines": [{"frequency_cm-1": 167, "symmetry": "B1g", "area_percent_of_strongest": 6, "kinetic_energy_and_motion": "O 100%"}, {"frequency_cm-1": 523, "symmetry": "Eg", "area_percent_of_strongest": 2, "kinetic_energy_and_motion": "O 100%"}, {"frequency_cm-1": 691, "symmetry": "A1g", "area_percent_of_strongest": 100, "kinetic_energy_and_motion": "O 100%; stretches Ge–O"}, {"frequency_cm-1": 855, "symmetry": "B2g", "area_percent_of_strongest": 10, "kinetic_energy_and_motion": "O 100%; stretches Ge–O"}], "optical_modes_by_where_symmetry_allows_them": {"Raman": "A1g + B1g + B2g + Eg", "infrared": "A2u + 3Eu", "neither Raman nor infrared": "A2g + 2B1u"}, "mean_electronic_permittivity": 4.01}, "measured": ["The measured highest Raman-active phonon that isn't an LO mode is 873 cm⁻¹, by Raman spectroscopy (Micoulaut et al., arXiv:cond-mat/0609730, 2006).", "A measured frequency includes anharmonicity, which a harmonic one leaves out, and a mode that the measurement doesn't see can lie higher.", "Measured: electronic permittivity 4.1 (in the basal plane).", "Measured: electronic permittivity 4.4 (along c)."], "structure": {"cell": {"a": 4.411, "c": 2.87}, "sites": [["Ge", "2a", 0, 0, 0], ["O", "4f", 0.306, 0.306, 0]], "relaxed_in": "r²SCAN", "starting_structure": "a calculated one from the Materials Project"}, "ground_state": {"method": "r²SCAN", "program": "dft", "energy_above_hull_meV_per_atom": 0, "magnetic_order": "none"}, "notes_on_the_results": {"notes": ["This crystal's measured lines, matched by symmetry and order, are as quoted by Bushick et al. (arXiv:1911.09750).", "In the vibration at 691 cm⁻¹, with the largest move of an atom taken as 0.1 Å, the first-order changes of length include −0.06 to +0.10 Å for Ge–O (1.88 to 1.91 Å long, and changing most at 1.91).", "With a least direct gap of only 2.51 eV in r²SCAN, the Raman strengths are rough, and in our test a gap of 1.2 eV gave ZnO the wrong strongest line. They grow fast as a gap narrows, so any error in the gap shows in them, and a laser of 2.33 eV that is near the real gap, or above it, gives other strengths, by resonance.", "A separate calculation of its harmonic spectrum, by frozen waves, found no imaginary mode at its own wavevectors.", "The remaining notes are on the crystal's structure and ground state.", "The crystal's relaxation began in space group Pnnm with 6 atoms in the primitive cell, and ended within 0.03 Å of the higher symmetry of space group P4_2/mnm."]}, "run_times": {"this_property": ["r²SCAN DFPT Γ-point phonons, permittivity and Born charges with their ground state (6 atoms, 250 k-points, further k-points of its own for the field's response): 23 s on 4 vCPUs (AMD EPYC).", "r²SCAN DFPT Raman tensors and χ⁽²⁾ with their ground state (6 atoms, 200 k-points, 490-point k-mesh for the density and further k-points of its own for the field's response): 30 s on 16 vCPUs (AMD EPYC).", "Together these used 9.5 vCPU-minutes."]}}